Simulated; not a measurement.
{"formula": "Ti3Ge", "space_group": "I-4", "property": "phonon spectrum", "method": {"name": "harmonic phonons by finite displacements in r²SCAN", "program": "The DFT code for the forces and phonopy 4.13 for the interpolation, with our own scripts for the force constants and sums", "known_error": "In our tests on crystals that r²SCAN makes magnetic metals, the highest optical frequency at Γ, without any longitudinal shift, was typically 4% from the measured one and at worst 19% (12 crystals), but it gave a stable ferromagnet (hcp Co) a large imaginary mode in two programs."}, "notes": ["The force constants are from frozen waves at 8 distinct wavevectors, on a superlattice that is at least 20 Å across.", "The k-mesh stands for a supercell 41 Å across, and not the 48 or more that we aim at in a metal, to keep within our limits on one calculation's memory and time.", "The electrons are smeared by 0.15 eV, which weakens any anomaly that comes from the Fermi surface.", "The sums over the modes are given whether or not the crystal survives to each temperature, and leave out anharmonicity, thermal expansion, the electrons' part and the spins' part.", "The k-points can move a metal's low modes far: in our tests a denser mesh raised one by half in one metal, and made a large imaginary one real in another.", "The spectrum is that of this magnetic state, and weak moments that the real metal lacks could hide an instability.", "An instability that the Fermi surface causes between the calculated wavevectors could be missed, as could a weak one to a uniform strain.", "The Debye temperature is that of a Debye spectrum with the same mean frequency, and can lie far from the usual one, which rests on the sound waves.", "The dispersion's lines are in the reciprocal axes of the conventional cell, and run from Γ up to the wave that doubles the primitive cell. A point with * is interpolated, which is least sure for the lowest branches, and can make a real mode imaginary.", "Wavevectors q are in the reciprocal axes of the conventional cell. After ≡ comes the shortest equivalent one.", "The remaining notes are on the crystal's structure and ground state.", "A real form can lie above another if it is made at high pressure or temperature. DFT can also misrank two forms, as r²SCAN puts rutile above anatase, and hcp Co above bcc."], "caution": "The crystal's structure or ground state is in some doubt; see the notes after the results.", "values": {"has_imaginary_modes": false, "highest_frequency_cm-1": 320, "optical_frequencies_at_gamma_cm-1": [89, 111, 118, 118, 124, 130, 130, 140, 144, 148, 148, 151, 159, 173, 174, 174, 191, 194, 194, 205, 213, 216, 221, 224, 224, 231, 234, 236, 236, 243, 249, 250, 250, 252, 262, 262, 269, 273, 283, 287, 287, 291, 308, 308, 309], "frequencies_at_zone_boundary_cm-1": {"q = (1/2, 1/2, 0)": [65, 66, 76, 76, 104, 110, 114, 121, 122, 132, 139, 141, 148, 155, 161, 164, 173, 174, 180, 182, 194, 195, 198, 208, 210, 214, 215, 223, 226, 228, 229, 232, 236, 236, 246, 253, 255, 259, 270, 271, 277, 283, 286, 289, 290, 301, 310, 314], "q = (0, 0, 1) ≡ (1, 0, 0)": [71, 84, 84, 95, 104, 109, 109, 112, 125, 140, 140, 146, 162, 162, 164, 165, 176, 176, 178, 178, 190, 190, 196, 197, 207, 208, 208, 218, 221, 221, 224, 224, 237, 237, 246, 254, 255, 255, 264, 271, 284, 287, 287, 287, 288, 303, 303, 320], "q = (1/2, 0, 1/2)": [79, 91, 105, 113, 115, 120, 129, 133, 142, 145, 151, 154, 163, 167, 173, 176, 179, 181, 186, 186, 194, 196, 201, 204, 213, 213, 216, 220, 224, 228, 230, 231, 233, 238, 241, 244, 246, 251, 259, 262, 265, 272, 276, 281, 288, 301, 303, 311]}, "dispersion_cm-1": {"(ζ, 0, 0)": {"ζ = 0": [0, 0, 0, 89, 111, 118, 118, 124, 130, 130, 140, 144, 148, 148, 151, 159, 173, 174, 174, 191, 194, 194, 205, 213, 216, 221, 224, 224, 231, 234, 236, 236, 243, 249, 250, 250, 252, 262, 262, 269, 273, 283, 287, 287, 291, 308, 308, 309], "ζ = 1/2*": [53, 56, 84, 94, 105, 106, 110, 119, 123, 132, 140, 145, 151, 155, 158, 162, 171, 175, 180, 185, 190, 193, 202, 207, 212, 214, 218, 222, 226, 229, 230, 234, 235, 240, 243, 252, 255, 260, 262, 272, 282, 283, 287, 288, 289, 304, 305, 316], "ζ = 1": [71, 84, 84, 95, 104, 109, 109, 112, 125, 140, 140, 146, 162, 162, 164, 165, 176, 176, 178, 178, 190, 190, 196, 197, 207, 208, 208, 218, 221, 221, 224, 224, 237, 237, 246, 254, 255, 255, 264, 271, 284, 287, 287, 287, 288, 303, 303, 320]}, "(ζ, ζ, 0)": {"ζ = 0": [0, 0, 0, 89, 111, 118, 118, 124, 130, 130, 140, 144, 148, 148, 151, 159, 173, 174, 174, 191, 194, 194, 205, 213, 216, 221, 224, 224, 231, 234, 236, 236, 243, 249, 250, 250, 252, 262, 262, 269, 273, 283, 287, 287, 291, 308, 308, 309], "ζ = 1/4*": [35, 40, 71, 85, 103, 110, 118, 122, 125, 131, 139, 143, 149, 152, 156, 162, 170, 174, 180, 185, 190, 196, 203, 210, 214, 217, 223, 224, 229, 230, 232, 236, 237, 243, 244, 252, 255, 258, 266, 272, 277, 282, 285, 289, 290, 304, 309, 313], "ζ = 1/2": [65, 66, 76, 76, 104, 110, 114, 121, 122, 132, 139, 141, 148, 155, 161, 164, 173, 174, 180, 182, 194, 195, 198, 208, 210, 214, 215, 223, 226, 228, 229, 232, 236, 236, 246, 253, 255, 259, 270, 271, 277, 283, 286, 289, 290, 301, 310, 314]}, "(0, 0, ζ)": {"ζ = 0": [0, 0, 0, 89, 111, 118, 118, 124, 130, 130, 140, 144, 148, 148, 151, 159, 173, 174, 174, 191, 194, 194, 205, 213, 216, 221, 224, 224, 231, 234, 236, 236, 243, 249, 250, 250, 252, 262, 262, 269, 273, 283, 287, 287, 291, 308, 308, 309], "ζ = 1/2*": [77, 100, 100, 112, 117, 117, 120, 136, 145, 145, 152, 155, 166, 166, 173, 174, 181, 181, 187, 193, 193, 193, 198, 200, 214, 214, 216, 216, 222, 229, 229, 232, 234, 241, 243, 243, 246, 252, 252, 265, 269, 274, 274, 278, 288, 302, 302, 312], "ζ = 1": [71, 84, 84, 95, 104, 109, 109, 112, 125, 140, 140, 146, 162, 162, 164, 165, 176, 176, 178, 178, 190, 190, 196, 197, 207, 208, 208, 218, 221, 221, 224, 224, 237, 237, 246, 254, 255, 255, 264, 271, 284, 287, 287, 287, 288, 303, 303, 320]}}, "density_of_states": {"bin_width_cm-1": 20, "percent_of_modes": [0, 0, 1, 2, 4, 6, 7, 8, 9, 10, 10, 13, 10, 8, 6, 6]}, "mean_frequency_cm-1": 201, "mean_frequency_by_element_cm-1": {"Ti": 205, "Ge": 188}, "debye_temperature_of_the_mean_frequency_K": 385, "widest_gap_cm-1": 7, "branch_groups": [{"branches": 45, "range_cm-1": [0, 291], "kinetic_energy_percent": {"Ti": 75, "Ge": 25}}, {"branches": 3, "range_cm-1": [298, 320], "kinetic_energy_percent": {"Ti": 70, "Ge": 30}}], "zero_point_energy_meV_per_atom": 37.4, "vibrational_free_energy_meV_per_atom": {"50 K": 37, "100 K": 35, "200 K": 21, "298 K": -4, "600 K": -121, "1000 K": -336}, "vibrational_entropy_J_per_K_mol_atoms": {"50 K": 1.6, "100 K": 7.4, "200 K": 19.5, "298 K": 28.3, "600 K": 45.0, "1000 K": 57.5}, "isochoric_heat_capacity_J_per_K_mol_atoms": {"50 K": 4.3, "100 K": 13.2, "200 K": 20.8, "298 K": 22.9, "600 K": 24.4, "1000 K": 24.8}, "isochoric_specific_heat_at_298_K_J_per_g_K": 0.424, "mean_on_site_force_constant_N_per_m": {"Ti": 129, "Ge": 175}, "rms_displacement_along_one_axis_at_298_K_Å": {"Ti": 0.077, "Ge": 0.073}, "rms_displacement_along_one_axis_at_0_K_Å": {"Ti": 0.044, "Ge": 0.039}, "rms_displacement_by_axis_at_298_K_Å": {"Ti": {"c": 0.077, "perpendicular to c": 0.076}, "Ge": {"c": 0.068, "perpendicular to c": 0.076}}}, "structure": {"cell": {"a": 10.205, "c": 5.143}, "sites": [["Ti", "8g", 0.0281, 0.1449, 0.2312], ["Ti", "8g", 0.0833, 0.6073, 0.0357], ["Ti", "8g", 0.1843, 0.7172, 0.4933], ["Ge", "8g", 0.037, 0.2081, 0.7262]], "relaxed_in": "r²SCAN", "starting_structure": "a calculated one from the Materials Project"}, "ground_state": {"method": "r²SCAN", "program": "dft", "energy_above_hull_meV_per_atom": 16, "magnetic_order": "antiferromagnetic", "kind_of_order_is_decided_in_this_method": false}, "notes_on_the_results": {"notes": ["The zone's boundary is listed only where a wave doubles the cell. The softest mode there has 56% of its kinetic energy on Ti and 44% on Ge, and moves the atoms mostly perpendicular to c. Ge moves furthest.", "The forces are those of its calculated antiferromagnetic order at 0 K.", "The remaining notes are on the crystal's structure and ground state.", "Another structure of this formula, one built by analogy in space group P4_2/n, lies 10 meV per atom below the crystal.", "The magnetic order is undecided, since the lowest states are too close to rank with confidence. DFT often gives a metal weak moments that the real one lacks, so this one's may not be real."]}, "run_times": {"this_property": ["r²SCAN single point, 88 runs (spin-polarised): from 71 s (16 atoms, 192 k-points) to 16 min (32 atoms, 96 k-points) on 16 vCPUs, summing to 8.4 h.", "r²SCAN single point, 48 runs (spin-polarised): from 4.9 min (32 atoms, 96 k-points) to 16 min (48 atoms, 4×4×4 k-mesh) on 16 vCPUs, summing to 7.0 h.", "r²SCAN single point, 85 runs (96 atoms, 32 k-points, spin-polarised): 9.9 to 40 min each on 32 vCPUs, summing to 21 h.", "phonopy, phonon spectrum and thermal properties from given force constants (16 atoms): 3 s on 4 vCPUs (Intel Xeon).", "phonopy, phonon density of states from given force constants (16 atoms): 3 s on 4 vCPUs (Intel Xeon).", "phonopy, phonon dispersion from given force constants (16 atoms): 2 s on 4 vCPUs (Intel Xeon).", "Together these used 927 vCPU-hours."]}}